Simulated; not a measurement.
{"formula": "AuGaGe", "space_group": "P6_3mc", "property": "Bader charges", "method": {"name": "r²SCAN, with Bader's analysis of the density", "program": "our DFT code", "known_error": "In our tests on over 100 crystals, our DFT code's and VASP's mean charges of an element differed by 0.01 e in the median, and by about 0.3 e at most, in perchlorates, where our DFT code's match a calculation with all the electrons."}, "notes": ["A Bader charge is not an oxidation state: in a salt it's usually smaller, and in an alloy it also counts how the atoms share the space.", "Our own script averages the atoms' charges, and gives any maximum of the density on a bond between two like atoms of a non-metal or metalloid to those atoms.", "Electrons between the atoms, as in an electride, count as an atom's unless the density has a maximum there.", "The values leave out spin–orbit coupling."], "values": {"mean_charges_e": {"Au": -0.7, "Ga": 0.56, "Ge": 0.14}, "mean_basin_volumes_Å3": {"Au": 25.7, "Ga": 16.6, "Ge": 20.4}}, "structure": {"cell": {"a": 4.406, "c": 7.471}, "sites": [["Au", "2a", 0, 0, 0], ["Ga", "2b", "1/3", "2/3", 0.0893], ["Ge", "2b", "1/3", "2/3", 0.4214]], "relaxed_in": "r²SCAN", "starting_structure": "a calculated one from the Alexandria database"}, "ground_state": {"method": "r²SCAN", "program": "our DFT code", "energy_above_hull_meV_per_atom": 93, "magnetic_order": "none"}, "run_times": {"this_property": ["Our DFT code, r²SCAN single point with Bader charges (6 atoms, 847 k-points): 13 s on 4 vCPUs (AMD EPYC)."]}}